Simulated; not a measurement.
{"formula": "Ti4MoN4", "space_group": "I4/m", "property": "electric field gradients and quadrupole couplings", "method": {"name": "r²SCAN", "program": "dft", "known_error": "In our tests on 74 crystals, 83 quadrupole couplings of various elements lay typically 10% from the measured ones, and within 25% four times in five, though small ones can be far off."}, "notes": ["The gradients are for atoms at rest. Vzz is the tensor's principal value of largest size. A coupling is the size of eQVzz/h, for the isotope's tabulated quadrupole moment Q (Stone, IAEA, INDC(NDS)-0833, 2021)."], "caution": "Some of these results are doubtful; see the notes after them.", "values": {"sites": {"Ti": {"Vzz_1e21_V_per_m2": 0.97, "asymmetry": 0.69, "isotope": "49Ti", "quadrupole_coupling_size_MHz": 5.79, "highest_NQR_line_MHz": 1.18}, "Mo": {"Vzz_1e21_V_per_m2": -1.71, "asymmetry": 0.0, "isotope": "95Mo", "quadrupole_coupling_size_MHz": 0.909, "highest_NQR_line_MHz": 0.273}, "N": {"Vzz_1e21_V_per_m2": 0.29, "asymmetry": 0.78, "Vzz_axis": "at right angles to c", "isotope": "14N", "quadrupole_coupling_size_MHz": 0.143, "highest_NQR_line_MHz": 0.135}}}, "structure": {"cell": {"a": 6.643, "c": 4.238}, "sites": [["Ti", "8h", 0.1948, 0.3969, 0], ["Mo", "2a", 0, 0, 0], ["N", "8h", 0.1027, 0.695, 0]], "relaxed_in": "r²SCAN", "starting_structure": "a calculated one from the Alexandria database"}, "ground_state": {"method": "r²SCAN", "program": "dft", "energy_above_hull_meV_per_atom": 98, "magnetic_order": "none"}, "notes_on_the_results": {"notes": ["By Löwdin's projections, N's p orbital along the axis of Vzz holds 1.41 electrons, and the two across it 1.42 each on average. These counts move charge from anions to cations, so they compare only between sites with like neighbours, and to about 0.03 electron. In our tests an imbalance of under 0.2 electron followed the gradient poorly.", "At Ti and Mo, a coarser mesh of k-points may change the gradient by up to a quarter, or by 0.04 × 10²¹ V/m² where it is small."]}, "run_times": {"this_property": ["r²SCAN single point with electric field gradients, 2 runs (9 atoms): 10 s (2,048 k-points) and 18 s (4,860 k-points) on 16 vCPUs (AMD EPYC).", "r²SCAN single point (9 atoms, 1,215 k-points): 23 s on 4 vCPUs (AMD EPYC).", "Together these used 9.0 vCPU-minutes."]}}